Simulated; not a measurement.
{"formula": "Rb2TlMoBr6", "space_group": "Pmmn", "property": "magnetic ground state among collinear orders", "method": {"name": "r²SCAN+U+rVV10 (U = 2.7 eV on Mo)", "program": "dft", "known_error": "On oxides and halides with a U in our tests, it told rightly whether a magnet has a net moment or is an antiferromagnet in 158 of 184, missed measured ordered moments by 0.3 μB on average, and gave an order to 10 of 11 that really have none. Its competing phases and elements may have used any of our builds. Put on one zero, their energies agreed within 0.13 meV per atom in nine of ten, but about one magnetic run in fifty ended in another state."}, "notes": ["The moments are spins alone, and a site's is that within a sphere whose radius is about 0.4 of its atom's shortest bond. That holds only a third to three quarters of a 4d or 5d ion's spin.", "The values with spin–orbit coupling rest on a further run, with no atom moved and the spins started along c. All the others leave it out."], "caution": "Some of these results are doubtful; see the notes after them.", "structure": {"origin_choice": 2, "cell": {"a": 7.601, "b": 11.279, "c": 8.685}, "sites": [["Rb", "4e", 0.25, 0.0311, 0.1934], ["Tl", "2a", 0.25, 0.25, 0.6957], ["Mo", "2b", 0.25, 0.75, 0.7973], ["Br", "4e", 0.25, 0.5181, 0.7981], ["Br", "4f", 0.5034, 0.25, 0.4122], ["Br", "4f", 0.5107, 0.25, 0.9848]], "relaxed_in": "r²SCAN+U+rVV10 (U = 2.7 eV on Mo)", "starting_structure": "a calculated one from the Alexandria database"}, "values": {"magnetic_order": "antiferromagnetic", "kind_of_order_is_decided_in_this_method": true, "net_moment_μB_per_formula_unit": 0.0, "site_moments_μB": {"Mo": [2.31, -2.31]}, "with_spin_orbit": {"sizes_of_spin_moments_μB": {"Mo": 2.31}}, "without_it_on_the_same_k_points": {"sizes_of_spin_moments_μB": {"Mo": 2.31}}, "list_of_orders": [{"order": "spins opposed in none of the Mo–Mo pairs at 7.60 Å, half at 7.66 Å and half at 8.54 Å", "energy_meV_per_magnetic_atom": -2.4}, {"order": "the ground state's order (spins opposed in none of the Mo–Mo pairs at 7.60 Å, none at 7.66 Å and all at 8.54 Å)", "energy_meV_per_magnetic_atom": -2.1}, {"order": "spins opposed in none of the Mo–Mo pairs at 7.60 Å, all at 7.66 Å and none at 8.54 Å", "energy_meV_per_magnetic_atom": -1.8}, {"order": "spins opposed in none of the Mo–Mo pairs at 7.60 Å, all at 7.66 Å and all at 8.54 Å", "energy_meV_per_magnetic_atom": -1.4}, {"order": "spins opposed in all of the Mo–Mo pairs at 7.60 Å, half at 7.66 Å and half at 8.54 Å", "energy_meV_per_magnetic_atom": -1.2}, {"order": "parallel spins", "energy_meV_per_magnetic_atom": 0}]}, "ground_state": {"method": "r²SCAN+U+rVV10", "program": "dft", "energy_above_hull_meV_per_atom": 48}, "notes_on_the_results": {"notes": ["By their coarse meshes of k-points, the list's energies can be several meV off.", "Spins are parallel out to 7.66 Å, and opposed in all of the Mo–Mo pairs at 8.54 Å and in all at 8.68 Å. The spins form (001) layers 3.5 to 5.2 Å apart, two up and two down. With its spins parallel, the net moment is 3.00 μB per formula unit, which counts the spin outside the spheres too.", "This is the lowest state found from seven collinear starts. The list's distances and energies, per Mo, are from rougher runs with fewer k-points, on the structure relaxed from parallel spins. With the full k-points, and relaxed only where that promised a gain, this state lies 2.2 meV per Mo below parallel spins. Relaxing this order promised next to no gain, so its structure is the one to which the parallel start relaxed. The order that is lowest in the list ends 0.2 meV per Mo above this one. The list leaves out the state without moments, which lies at +2672.", "The ground state's band edges weren't searched for again with spin–orbit coupling, so its gap with that may be too wide.", "The gap in r²SCAN+U+rVV10 may be too narrow, but a U on Mo or W can also open a gap in a crystal that is really a metal."]}}